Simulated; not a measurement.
{"formula": "TiMnIrGa", "space_group": "I-4m2", "property": "Bader charges", "method": {"name": "r²SCAN, with Bader's analysis of the density", "program": "our DFT code", "known_error": "In our tests on over 100 crystals, our DFT code's and VASP's mean charges of an element differed by 0.01 e in the median, and by about 0.3 e at most, in perchlorates, where our DFT code's match a calculation with all the electrons."}, "notes": ["A Bader charge is not an oxidation state: in a salt it's usually smaller, and in an alloy it also counts how the atoms share the space.", "Our own script averages the atoms' charges, and gives any maximum of the density on a bond between two like atoms of a non-metal or metalloid to those atoms.", "The values leave out spin–orbit coupling.", "The remaining notes are on the crystal's structure and ground state.", "r²SCAN can choose the wrong magnetic order, or give one to a crystal that really has none."], "caution": "The crystal's structure or ground state is in some doubt; see the notes after the results.", "values": {"mean_charges_e": {"Ti": 1.38, "Mn": 0.41, "Ir": -1.88, "Ga": 0.09}, "mean_basin_volumes_Å3": {"Ti": 9.6, "Mn": 12.2, "Ir": 22.6, "Ga": 13.3}}, "structure": {"cell": {"a": 4.442, "c": 5.847}, "sites": [["Ti", "2a", 0, 0, 0], ["Mn", "2c", 0, 0.5, 0.25], ["Ir", "2d", 0, 0.5, 0.75], ["Ga", "2b", 0, 0, 0.5]], "relaxed_in": "r²SCAN", "starting_structure": "a calculated one from the Open Quantum Materials Database"}, "ground_state": {"method": "r²SCAN", "program": "our DFT code", "energy_above_hull_meV_per_atom": 28, "magnetic_order": "antiferromagnetic"}, "notes_on_the_results": {"notes": ["The remaining notes are on the crystal's structure and ground state.", "The crystal's relaxation began in space group F-43m with 4 atoms in the primitive cell, and didn't keep that symmetry.", "Calculated moments can open a gap as narrow as this crystal's in one that is really a metal, as r²SCAN's do in TaSe₂, though a real gap may also be wider."]}, "run_times": {"this_property": ["Our DFT code, r²SCAN single point with Bader charges (16 atoms, 1,024 k-points, spin-polarised): 86 s on 16 vCPUs (AMD EPYC)."]}}